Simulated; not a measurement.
{"material": "amorphous SiO₂/largely crystalline HfO₂ with an oxide layer of 75% Ga and 25% Ba", "family": "dipole layers between amorphous silica and largely crystalline hafnia", "design": {"dopant": "Ga", "codopant": "Ba", "share": 25}, "added_cations_1e14_per_cm2": {"Ba": 1.81, "Ga": 5.44}, "method": "Learned potentials made this structure. NEP89 quenched the two films, and PET-MAD relaxed them, and then, with every mass set to 25 u, melted the middle of the stack at 5000 K, held it at 3200 K for 4.5 ps, cooled it to 1400 K in 9 ps and then to 100 K, and relaxed it. r²SCAN at 500 eV (PAW, Γ point, dipole correction) then relaxed it for up to 12 steps, towards 0.12 eV/Å. Atoms tagged 0 stayed where the potentials put them, and those tagged 2 moved as one body. The undoped stacks' and crystalline oxides' values were calculated beforehand in the DFT code, with the same PAW files. A threshold shift is the vacuum step of a blank, which is the same stack with a layer of HfO₂, less this stack's.", "check_against_measurements": "This method missed its check: for six elements, differences between mean shifts were 0.32 V off, where 0.25 was allowed and predicting no change gives 0.44. That supports a large change's direction, and not its size. The other quantities are unchecked. No measured shift was compared for Ba. No measured shift was compared for Ga.", "limits": "There is no silicon channel, gate metal or fixed charge, and the layer was put at the interface by hand. The potentials have no explicit long-range electrostatics. PET-MAD's energies favour large dipoles more than r²SCAN's do, so it probably exaggerates differences between layers. The slab's free faces can set its gap. The melt's height is fixed by an assumed volume for each oxide, which the added thickness mostly repeats.", "note": "This is one small glass. Its step scatters from glass to glass by 0.6 to 1.2 V, depending on the layer, so only the mean of many is a prediction. A state's shares are as the DFT code divides it among the atoms, and another division would give other shares.", "zero_of_the_shifts": "The blank only adds HfO₂ to HfO₂, which should shift nothing, yet its vacuum step lies 0.26 ± 0.05 V from that of the stack with no layer, for an unknown cause. So the zero of these shifts is unsure by about that much, and those from the blank were mostly more negative than the measured ones.", "threshold_shift_of_all_cells_V": {"mean": -0.39, "standard_error": 0.079, "cells": 128, "mean_from_the_stack_with_no_layer": -0.126}, "r2SCAN": {"vacuum_step_hafnia_less_silica_eV": -2.308, "slab_gap_eV": 3.957, "highest_filled_state_shares": {"O": 0.95, "Si": 0.03, "Hf": 0.0, "Ba": 0.0, "Ga": 0.02}, "lowest_empty_state_shares": {"O": 0.4, "Si": 0.0, "Hf": 0.6, "Ba": 0.0, "Ga": 0.0}, "threshold_shift_V": 0.919, "largest_force_left_eV_per_angstrom": 0.234, "dopants": {"Ba": {"effective_coordination_number": 6.46, "oxygen_bond_angstrom": 2.786, "share_of_its_oxygens_on_Si": 0.23, "share_of_its_oxygens_on_Hf": 0.69}, "Ga": {"effective_coordination_number": 3.84, "oxygen_bond_angstrom": 1.845, "share_of_its_oxygens_on_Si": 0.42, "share_of_its_oxygens_on_Hf": 0.47}}, "Si_O_Si_bridges": 43, "oxygens_on_one_Si": 10, "O_O_bonds": 0}, "structure_from_the_learned_potentials": {"cell_angstrom": [10.5, 10.5, 29.0], "elements": "O O O Si O O Si Si O O O O O O Si O O Si Si O O O Si O O Si Si Si Si O O O Si Si O O O O O O O O O Si O Si O O O O O O Si Si Si O Si O Si O Si O O Si O Si Si O O O O O O O Hf O O O Hf O O O Hf O O O O Hf Hf Hf O Hf Hf Hf O Hf Hf O Hf O Hf Hf O O O Hf Hf O O O O O Hf O O O Hf O O O Hf Hf O Hf O Hf Hf O O O O O O O O O Hf O O O O O O O O O O O Ba Ba O O Ga Ga O Ga O Ga Ga O O O Ga", "tags": "0010101110110011100001100000111101010111100011001100110001111111000011002121222112111212221121211121112122122111121222122221211111122211222212121111111111111111111", "positions_angstrom": [[1.993, 1.491, 8.869], [4.124, 2.274, 7.472], [1.349, 10.22, 11.807], [9.264, 4.665, 5.948], [8.609, 8.744, 9.908], [5.684, 2.677, 5.441], [4.732, 10.066, 9.555], [3.799, 4.226, 11.119], [8.305, 0.669, 10.335], [8.797, 4.752, 7.503], [7.573, 9.172, 12.26], [1.152, 5.875, 9.804], [2.145, 7.383, 7.932], [10.11, 0.345, 8.625], [6.544, 5.423, 10.867], [9.755, 8.489, 13.494], [3.42, 3.618, 9.681], [0.971, 0.713, 7.862], [4.201, 2.12, 5.866], [4.209, 0.537, 5.504], [8.827, 8.846, 5.958], [4.43, 2.968, 11.94], [8.758, 10.172, 9.171], [0.707, 1.694, 6.579], [6.186, 9.282, 5.937], [2.077, 8.446, 6.7], [9.853, 7.606, 6.267], [4.667, 9.713, 6.325], [5.479, 1.777, 11.509], [7.166, 10.175, 17.511], [7.208, 4.848, 12.251], [6.863, 4.723, 9.404], [0.854, 7.152, 8.897], [10.226, 6.954, 13.422], [7.365, 2.613, 7.572], [4.924, 5.37, 10.974], [4.688, 10.034, 7.914], [3.33, 9.527, 10.172], [2.299, 7.588, 11.656], [0.847, 8.507, 9.833], [5.494, 0.664, 12.658], [10.065, 7.369, 7.894], [2.804, 2.816, 5.293], [7.881, 3.848, 8.489], [5.005, 1.094, 10.097], [8.484, 2.185, 10.833], [1.689, 9.894, 7.304], [1.978, 3.761, 7.57], [0.02, 6.278, 11.981], [7.053, 6.94, 10.808], [3.549, 8.567, 6.024], [7.71, 10.076, 7.961], [7.387, 9.053, 16.305], [1.535, 6.162, 11.38], [2.926, 2.761, 8.439], [8.186, 3.61, 5.275], [1.425, 3.113, 6.185], [5.948, 9.168, 10.125], [8.528, 9.57, 13.497], [9.291, 0.483, 13.515], [7.263, 8.522, 10.81], [9.722, 2.363, 11.85], [6.97, 2.434, 11.414], [1.963, 9.03, 10.907], [9.304, 6.249, 5.531], [7.235, 2.443, 5.949], [7.643, 9.903, 6.35], [7.726, 0.898, 5.659], [8.834, 3.158, 9.596], [2.489, 4.914, 11.815], [0.268, 4.088, 5.614], [0.856, 7.983, 5.716], [8.212, 4.667, 23.673], [10.225, 5.068, 16.238], [1.668, 2.914, 23.297], [6.804, 1.008, 19.784], [8.21, 1.168, 23.668], [0.196, 9.915, 21.911], [9.583, 8.164, 22.198], [4.199, 1.122, 20.079], [6.006, 8.148, 16.412], [0.194, 2.916, 21.909], [8.149, 9.923, 19.524], [1.075, 7.93, 16.585], [9.266, 8.157, 20.066], [2.919, 9.922, 21.713], [5.969, 7.238, 13.619], [1.668, 9.915, 23.299], [1.669, 6.414, 23.292], [6.919, 6.415, 23.3], [1.194, 2.114, 13.785], [2.923, 2.752, 19.564], [4.334, 8.167, 22.195], [2.965, 9.836, 19.637], [2.963, 8.167, 23.665], [10.499, 8.039, 18.14], [7.848, 6.388, 19.704], [0.896, 1.44, 16.559], [6.915, 2.914, 23.297], [6.814, 8.109, 19.236], [7.777, 2.925, 19.469], [1.848, 6.19, 15.913], [0.52, 1.166, 23.725], [9.213, 2.892, 17.987], [2.963, 4.664, 23.663], [9.582, 1.165, 22.197], [0.111, 1.362, 18.346], [5.771, 8.169, 23.725], [5.444, 2.914, 21.907], [4.339, 9.8, 18.108], [9.294, 1.196, 20.038], [1.374, 5.976, 18.34], [2.236, 2.328, 15.428], [2.921, 6.417, 21.709], [9.107, 6.343, 18.119], [5.447, 6.417, 21.911], [4.33, 1.164, 22.197], [0.522, 4.668, 23.723], [2.336, 4.178, 16.002], [8.17, 9.916, 21.714], [6.918, 9.915, 23.297], [9.58, 4.666, 22.198], [8.213, 8.165, 23.671], [5.457, 1.087, 18.282], [0.522, 8.162, 23.724], [2.927, 6.514, 19.554], [10.353, 4.615, 18.239], [7.246, 5.17, 15.518], [4.113, 8.162, 20.154], [1.635, 8.35, 19.357], [4.253, 6.652, 18.126], [8.169, 6.415, 21.715], [0.197, 6.415, 21.903], [5.77, 4.665, 23.722], [3.893, 2.372, 17.89], [6.808, 4.754, 19.442], [4.334, 4.665, 22.193], [5.768, 1.165, 23.724], [2.916, 2.911, 21.71], [2.961, 1.167, 23.673], [3.659, 4.625, 19.973], [8.166, 2.919, 21.713], [1.702, 0.875, 19.46], [5.449, 9.916, 21.904], [3.915, 9.333, 14.641], [4.102, 1.729, 15.15], [9.34, 4.665, 20.054], [3.709, 6.502, 15.467], [5.074, 4.529, 16.832], [9.156, 3.137, 14.372], [7.528, 9.682, 14.819], [8.67, 8.056, 16.479], [4.798, 7.795, 14.838], [8.724, 6.193, 16.043], [9.792, 9.95, 18.214], [0.331, 1.005, 12.581], [1.073, 6.605, 14.196], [7.079, 5.888, 13.747], [4.556, 0.353, 14.109], [8.966, 6.154, 14.082], [6.597, 2.625, 17.838], [1.147, 3.221, 18.844], [5.259, 8.168, 18.188]]}, "structure_after_r2SCAN": {"cell_angstrom": [10.5, 10.5, 29.0], "elements": "O O O Si O O Si Si O O O O O O Si O O Si Si O O O Si O O Si Si Si Si O O O Si Si O O O O O O O O O Si O Si O O O O O O Si Si Si O Si O Si O Si O O Si O Si Si O O O O O O O Hf O O O Hf O O O Hf O O O O Hf Hf Hf O Hf Hf Hf O Hf Hf O Hf O Hf Hf O O O Hf Hf O O O O O Hf O O O Hf O O O Hf Hf O Hf O Hf Hf O O O O O O O O O Hf O O O O O O O O O O O Ba Ba O O Ga Ga O Ga O Ga Ga O O O Ga", "tags": "0010101110110011100001100000111101010111100011001100110001111111000011002121222112111212221121211121112122122111121222122221211111122211222212121111111111111111111", "positions_angstrom": [[1.993, 1.491, 8.869], [4.124, 2.274, 7.472], [1.402, 10.08, 11.904], [9.264, 4.665, 5.948], [8.633, 8.768, 9.947], [5.684, 2.677, 5.441], [4.718, 10.024, 9.557], [3.782, 4.171, 11.129], [8.195, 0.684, 10.264], [8.797, 4.752, 7.503], [7.488, 8.825, 12.299], [1.102, 5.851, 9.79], [2.145, 7.383, 7.932], [10.11, 0.345, 8.625], [6.463, 5.383, 10.669], [9.564, 7.905, 13.711], [3.438, 3.575, 9.69], [0.971, 0.713, 7.862], [4.201, 2.12, 5.866], [4.209, 0.537, 5.504], [8.827, 8.846, 5.958], [4.411, 2.932, 11.982], [8.747, 10.18, 9.165], [0.707, 1.694, 6.579], [6.186, 9.282, 5.937], [2.077, 8.446, 6.7], [9.853, 7.606, 6.267], [4.667, 9.713, 6.325], [5.38, 1.655, 11.605], [6.769, 9.313, 17.558], [7.228, 4.69, 11.916], [6.7, 4.677, 9.211], [0.854, 7.152, 8.897], [10.075, 6.388, 13.536], [7.365, 2.613, 7.572], [4.863, 5.35, 10.949], [4.688, 10.034, 7.914], [3.344, 9.419, 10.201], [2.239, 7.461, 11.682], [0.847, 8.482, 9.853], [5.249, 0.52, 12.734], [10.065, 7.369, 7.894], [2.804, 2.816, 5.293], [7.881, 3.848, 8.489], [4.945, 1.041, 10.156], [8.379, 2.122, 10.928], [1.689, 9.894, 7.304], [1.978, 3.761, 7.57], [-0.015, 6.045, 12.022], [7.009, 6.874, 10.54], [3.549, 8.567, 6.024], [7.71, 10.076, 7.961], [7.071, 8.275, 16.293], [1.477, 6.04, 11.376], [2.926, 2.761, 8.439], [8.186, 3.61, 5.275], [1.425, 3.113, 6.185], [5.96, 9.162, 10.124], [8.416, 9.044, 13.594], [9.213, -0.06, 13.56], [7.252, 8.427, 10.748], [9.604, 2.081, 11.989], [6.915, 2.2, 11.681], [1.977, 8.92, 10.938], [9.304, 6.249, 5.531], [7.235, 2.443, 5.949], [7.643, 9.903, 6.35], [7.726, 0.898, 5.659], [8.689, 3.202, 9.752], [2.448, 4.811, 11.812], [0.268, 4.088, 5.614], [0.856, 7.983, 5.716], [7.639, 3.708, 23.686], [9.765, 4.141, 16.308], [1.095, 1.955, 23.31], [6.268, 0.084, 19.791], [7.637, 0.209, 23.681], [-0.376, 8.956, 21.924], [9.01, 7.206, 22.211], [3.683, 0.199, 20.076], [5.642, 7.425, 16.29], [-0.378, 1.958, 21.922], [7.658, 9.011, 19.519], [0.793, 7.033, 16.812], [8.679, 7.208, 20.077], [2.346, 8.963, 21.726], [5.976, 6.77, 13.528], [1.096, 8.956, 23.312], [1.096, 5.455, 23.305], [6.346, 5.456, 23.313], [0.957, 1.649, 14.028], [2.402, 1.835, 19.567], [3.762, 7.208, 22.208], [2.464, 8.894, 19.648], [2.39, 7.208, 23.678], [10.028, 7.066, 18.226], [7.285, 5.448, 19.689], [0.464, 0.656, 16.624], [6.342, 1.955, 23.31], [6.22, 7.099, 19.116], [7.254, 1.994, 19.476], [1.862, 5.552, 15.963], [-0.053, 0.207, 23.738], [8.688, 1.945, 18.005], [2.39, 3.705, 23.676], [9.01, 0.206, 22.21], [-0.381, 0.44, 18.36], [5.199, 7.21, 23.738], [4.872, 1.955, 21.92], [3.835, 8.877, 18.082], [8.758, 0.261, 20.057], [0.667, 5.112, 18.721], [1.918, 1.659, 15.708], [2.348, 5.458, 21.722], [8.529, 5.404, 18.108], [4.874, 5.458, 21.923], [3.757, 0.205, 22.21], [-0.051, 3.709, 23.736], [2.097, 3.556, 16.231], [7.598, 8.956, 21.727], [6.345, 8.956, 23.31], [9.008, 3.707, 22.211], [7.64, 7.206, 23.684], [4.937, 0.167, 18.281], [-0.051, 7.204, 23.736], [2.398, 5.592, 19.578], [9.811, 3.698, 18.267], [6.914, 4.431, 15.294], [3.599, 7.196, 20.15], [1.109, 7.459, 19.493], [3.496, 5.844, 17.904], [7.596, 5.456, 21.728], [-0.376, 5.456, 21.916], [5.198, 3.706, 23.735], [3.335, 1.457, 17.86], [6.241, 3.82, 19.38], [3.761, 3.706, 22.206], [5.196, 0.206, 23.736], [2.343, 1.952, 21.723], [2.388, 0.208, 23.686], [3.155, 3.712, 19.983], [7.594, 1.96, 21.726], [1.216, -0.049, 19.456], [4.876, 8.957, 21.917], [3.742, 8.741, 14.399], [3.748, 1.063, 15.234], [8.734, 3.7, 20.069], [3.598, 5.832, 15.196], [4.814, 3.658, 16.735], [8.772, 2.324, 14.589], [7.402, 9.096, 14.927], [8.302, 7.216, 16.506], [4.615, 7.187, 14.569], [8.392, 5.374, 15.982], [9.356, 9.016, 18.292], [0.188, 0.688, 12.658], [0.853, 5.931, 14.366], [6.96, 5.311, 13.577], [4.23, -0.144, 14.002], [8.813, 5.5, 14.073], [6.079, 1.689, 17.823], [0.626, 2.32, 18.898], [4.729, 7.245, 17.987]]}, "run_times": ["melt and quench of 2 cells with the learned potential PET-MAD, 64 runs (163 atoms): 2,168 to 7,586 s each on 4 vCPUs (AMD EPYC, Intel Xeon).", "r²SCAN relaxation, 128 runs (163 atoms): 116 to 710 s each on 16 vCPUs (AMD EPYC, Intel Xeon).", "HSE06 single point, 4 runs (163 atoms): 454 to 679 s each on 16 vCPUs (AMD EPYC)."]}